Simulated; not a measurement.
{"formula": "ZnSnN2", "space_group": "I-42d", "property": "point defect", "of": {"defect": "interstitial H"}, "method": {"name": "DD-RSH-CAM supercell at one k-point, with the atoms held where r²SCAN left them after a search in PBEsol, and corrected for its size", "program": "VASP 6.6.1, with our DFT code for the band gap and the permittivities, and pydefect 0.10.1 for the correction", "known_error": "Hydrogen's levels were 0.13 eV from measured ones on average in eight semiconductors."}, "notes": ["Those differ slightly, which adds to the error of any difference between the runs, and can by itself fail a check.", "Only its likeliest places were calculated, so a lower one may have been missed. Only the nearest neighbours are listed, so longer bonds may be left out.", "A shallow level's depth isn't the hybrid's own, since the model takes its mass and permittivity from the study in r²SCAN."], "caution": "Some of these results are doubtful; see the notes after them.", "structure": {"cell": {"a": 4.745, "c": 9.575}, "sites": [["Zn", "4a", 0, 0, 0], ["Sn", "4b", 0, 0, 0.5], ["N", "8d", 0.2468, 0.25, 0.125]], "relaxed_in": "r²SCAN", "starting_structure": "a calculated one from the Open Quantum Materials Database"}, "values": {"host_band_gap_eV": 1.25, "stable_charges": [1, 0], "transition_levels": [{"charges": "+1/0", "above_valence_band_eV": 1.25, "below_conduction_band_eV": 0.0, "kind": "shallow donor"}]}, "ground_state": {"method": "r²SCAN", "program": "our DFT code", "energy_above_hull_meV_per_atom": 8, "magnetic_order": "none"}, "notes_on_the_results": {"notes": ["Charges from +1 to −1 were calculated, in a supercell of 64 atoms whose images lie 9.5 Å apart. There, at one mean-value k-point, away from Γ, VASP relaxed ten defect structures with PBEsol, and then, with r²SCAN, the best at each charge that the defect held. A relaxation stops, often at its first step in the second functional, once it is predicted to gain under 4 meV more in the first or 8 meV in the second, and that gain is counted. One that runs out of steps may have up to 50 meV left. The size correction (after Kumagai and Oba) uses a static permittivity of 12.5 to 12.8 by axis, from our DFT code's perturbation theory with r²SCAN. That functional gives this crystal a direct gap of only 0.39 eV, so the permittivity is a rough one, from a coarse k-mesh that avoids the points of high symmetry.", "VASP then ran DD-RSH-CAM on two of the defect's structures and on the perfect cell, with the atoms held. Those are the states that were stable in r²SCAN or might become so, and the hybrid hasn't tested any other charge. The valence-band top is the perfect cell's highest level, moved by r²SCAN's step from its k-point to the true top, and the gap of 1.3 eV is DD-RSH-CAM's by our DFT code. These values leave out spin–orbit coupling, which hardly changes the ground state's gap. DD-RSH-CAM's share of exact exchange falls from 100% at short range to 12% at long range, which is the inverse of the crystal's electronic permittivity, and is half way between at 0.4 Å.", "As the Fermi level rises through the gap, the defect's charge goes from +1 to 0. (+1/0) is shallow: no deeper state of its electron was found, and a hydrogen-like model with a calculated band mass of 0.087 free-electron masses binds it by under 0.01 eV. No negative state was found to be stable in the gap.", "Counting from the valence-band top, the study from r²SCAN's energies, in HSE06's gap of 1.2 eV, has (+1/0) shallow, under 0.01 eV from the conduction-band bottom by a hydrogen-like model.", "At a charge of +1, it has 1 N at 1.02 Å.", "In DD-RSH-CAM some of the charge is in a band at a charge of 0, so that state is left out.", "These further numbers aren't settled. A state at a charge of 0 isn't counted, since some of the charge is in a band. If it is counted, then by DD-RSH-CAM's own states, at +1 and 0, (+1/0) lies 0.94 eV inside the conduction band. The energy of so spread an electron depends on the cell. At its one k-point, the perfect crystal's lowest empty level lies 1.34 eV above the conduction-band bottom, and the electron gains up to 0.23 eV by exchange with itself.", "The remaining notes are on the crystal's structure and ground state.", "The crystal lies 8 meV per atom above another structure of this formula, one from the Materials Project in space group Pna2_1.", "In r²SCAN, a gap as narrow as this crystal's is often half the real one, or less."]}, "run_times": {"this_property": ["Our DFT code, r²SCAN DFPT permittivity and Born charges with their ground state (8 atoms, 400 k-points, further k-points of its own for the field's response): 20 s on 16 vCPUs (AMD EPYC).", "Our DFT code, RPA@r²SCAN dielectric matrix at one q-point with its ground state (8 atoms, 9 k-points, 968 empty bands, 150 eV screening cutoff): 12 s on 16 vCPUs (AMD EPYC).", "Our DFT code, DD-RSH-CAM single point (8 atoms, 147 k-points): 11 min on 16 vCPUs (AMD EPYC).", "Our DFT code, r²SCAN single point (8 atoms, 75 k-points): 5 s on 4 vCPUs (AMD EPYC).", "Our DFT code, HSE06 single point (8 atoms, 147 k-points): 7.5 min on 16 vCPUs (AMD EPYC).", "Our DFT code, r²SCAN single point with band energies (8 atoms, 6×6×6 k-mesh, bands at 4 k-points): 9 s on 4 vCPUs (AMD EPYC).", "Our DFT code, r²SCAN DFPT permittivity and Born charges with their ground state (8 atoms, 75 k-points): 3.1 min on 4 vCPUs (AMD EPYC).", "Our DFT code, r²SCAN DFPT Γ-point phonons with their ground state (8 atoms, 75 k-points): 10 min on 4 vCPUs (AMD EPYC).", "pydefect, finite-size charge corrections, 11 runs: 2 to 3 s each on 4 vCPUs, summing to 24 s.", "Its runs, timed or not, include those on the perfect crystal, and the semilocal search for the defect's structures."]}}